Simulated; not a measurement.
{"formula": "ScNbNi6", "space_group": "Pmm2", "property": "orbital make-up of the electronic states", "method": {"name": "r²SCAN, with Löwdin's projections of the states", "program": "our DFT code", "known_error": "In our tests on 61 crystals, our DFT code and VASP agreed within 0.05 eV on a centre and 1 point on a share nine times in ten, but another choice of orbitals often changes a share by 10 to 60% of itself, and typically moves a centre by 0.1 eV, or by 0.3 for an early metal's d and 0.7 for a metal's p."}, "notes": ["Our DFT code projects the states on free atoms' orbitals, made orthogonal by Löwdin's method, and our own script averages over energy, so counts and shares are approximate.", "A shell's centre is the mean energy of the middle 80% of its filled states, over all its element's atoms, and its marks are the means around their 10% and 90% points. Its count includes its share of the bonds, so a formally empty shell has one too.", "Energies are from the Fermi level, and states are counted down to −12 eV, or −17 for Sc 3d and Nb 4d. A shell may have gaps between its marks, so its centre is a mean and needn't be a level. Weight in a distant band can pull a mark far out, and the centre too.", "Densities of states are of both spins, and are converged to about 5%, except beside narrow peaks and in dips. Those at the Fermi level are averaged over about 0.1 eV, so beside a steep edge they take in its tail.", "The rest of the states lies in shells that aren't named, such as most elements' outer s, or in no orbital, as between the atoms. Most metals' empty p shells aren't projected on, so their neighbours' counts and shares take in part of that weight.", "The d shell of Sc is wide enough to take in part of the neighbours' states, so its weight in the filled states and at the Fermi level can be too high."], "structure": {"cell": {"a": 4.128, "b": 5.155, "c": 4.611}, "sites": [["Sc", "1a", 0, 0, 0], ["Nb", "1d", 0.5, 0.5, 0.2987], ["Ni", "1b", 0, 0.5, 0.9576], ["Ni", "1c", 0.5, 0, 0.3609], ["Ni", "2g", 0, 0.2501, 0.4915], ["Ni", "2h", 0.5, 0.2618, 0.8045]], "relaxed_in": "r²SCAN", "starting_structure": "a calculated one, made by putting other elements into a structure from the Materials Project or the Crystallography Open Database and relaxing it with the learned potential PET-OMat"}, "values": {"filled_shells": {"Sc 3d": {"electrons_per_atom": 2.1, "centre_eV": -2.5, "lower_mark_eV": -4.6, "upper_mark_eV": -0.6}, "Nb 4d": {"electrons_per_atom": 4.4, "centre_eV": -3.08, "lower_mark_eV": -4.8, "upper_mark_eV": -0.8}, "Ni 3d": {"electrons_per_atom": 8.8, "centre_eV": -2.0, "lower_mark_eV": -3.6, "upper_mark_eV": -0.7}}, "states_at_the_fermi_level_per_eV_per_atom": 0.47, "mean_states_per_eV_per_atom_in_ranges_from_the_fermi_level": {"−1.5 to 0 eV": 1.78, "−0.3 to 0 eV": 0.58, "0 to 0.3 eV": 0.52, "0 to 1.5 eV": 0.58}, "shares_at_the_fermi_level_percent": {"Ni 3d": 59, "Nb 4d": 14, "Sc 3d": 9, "the rest": 18}, "states_at_the_fermi_level_per_eV_per_atom_of_its_element": {"Sc 3d": 0.33, "Nb 4d": 0.52, "Ni 3d": 0.37}}, "ground_state": {"method": "r²SCAN", "program": "our DFT code", "energy_above_hull_meV_per_atom": 31, "magnetic_order": "none"}, "notes_on_the_results": {"notes": ["Within 1.5 eV of the Fermi level the density of states, per eV and atom and averaged over about 0.1 eV, is highest (2.98) at the lower end of that range. Within 1.5 eV of the Fermi level it is lowest (0.46) at +0.05 eV."]}, "run_times": {"this_property": ["Our DFT code, r²SCAN single point with density of states (8 atoms, 504 k-points, 2,912-point k-mesh for the density of states): 81 s on 16 vCPUs (Intel Xeon)."]}}